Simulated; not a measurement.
{"formula": "Er2HfS5", "space_group": "Pnma", "property": "point defect", "of": {"defect": "Hf on Er's site"}, "method": {"name": "DD-RSH-CAM supercell at one k-point, with the atoms held where r²SCAN left them after a search in PBEsol, and corrected for its size", "program": "VASP 6.6.1, with our DFT code for the band gap and the permittivities, and pydefect 0.10.1 for the correction"}, "notes": ["Charges from +1 to −1 were calculated, in a supercell of 64 atoms whose images lie 10.5 Å apart. There, at one mean-value k-point, away from Γ, VASP relaxed ten defect structures with PBEsol, and then, with r²SCAN, the best at each charge that the defect held. A relaxation stops, often at its first step in the second functional, once it is predicted to gain under 4 meV more in the first or 8 meV in the second, and that gain is counted. One that runs out of steps may have up to 50 meV left. The size correction (after Kumagai and Oba) uses a static permittivity of 16.8 to 19.1 by axis.", "The remaining notes are on the crystal's structure and ground state.", "Er is calculated as trivalent, with its 4f electrons held in the core, so their moment and levels are left out. Its PAW file is pslibrary's, regenerated with an added f projector that was set by agreement with VASP.", "The gap in r²SCAN is typically 20 to 30% too narrow, by our tests.", "The ground state's values with spin–orbit coupling are our DFT code's without it, plus the changes that VASP finds in r²SCAN, since our DFT code can't add it with our PAW files that hold 4f electrons in the core."], "caution": "Some of these results are doubtful; see the notes after them.", "structure": {"cell": {"a": 11.498, "b": 7.657, "c": 7.207}, "sites": [["Er", "8d", 0.1793, 0.003, 0.0191], ["Hf", "4c", 0.4951, 0.25, 0.0757], ["S", "4c", 0.2078, 0.25, 0.3081], ["S", "4c", 0.3193, 0.25, 0.8299], ["S", "4c", 0.497, 0.25, 0.4485], ["S", "8d", 0.0956, 0.036, 0.6598]], "relaxed_in": "r²SCAN", "starting_structure": "a calculated one from the Materials Project"}, "values": {"stable_charges": null, "transition_levels": null}, "ground_state": {"method": "r²SCAN", "program": "our DFT code", "energy_above_hull_meV_per_atom": 25, "magnetic_order_without_4f_moments": "none"}, "notes_on_the_results": {"notes": ["VASP then ran DD-RSH-CAM on three of the defect's structures and on the perfect cell, with the atoms held. Those are the states that were stable in r²SCAN or might become so, with any other spin that lay lowest in PBEsol but that neither of the two could hold, and the hybrid hasn't tested any other charge. The valence-band top is the perfect cell's highest level, moved by r²SCAN's step from its k-point to the true top, and the gap of 2.2 eV is DD-RSH-CAM's by our DFT code. These values leave out spin–orbit coupling, which narrows the ground state's gap by 0.05 eV. The 4f electrons of Er are held in the core, so any band edge, level or trapping that they would bring is left out. DD-RSH-CAM's share of exact exchange falls from 100% at short range to 12% at long range, which is the inverse of the crystal's electronic permittivity, and is half way between at 0.4 Å. Where a band edge is made of d levels whose shell isn't full, DD-RSH-CAM's gap can be far too wide: by 1 to 3 eV in the monoxides from MnO to NiO (Liu et al., 2020, J. Phys.: Condens. Matter 32, 015502). In our tests it is 0.7 eV too wide in TiO₂, whose shell is empty, and in LiCoO₂, whose cobalt has no moment, it is 6.5 eV where HSE06 gives 4.2.", "Its levels in DD-RSH-CAM aren't settled, since at a charge of 0 and −1 a carrier has a wide orbital, which in so small a cell gains up to 0.2 eV too much by exchange with itself.", "Counting from the valence-band top, the study from r²SCAN's energies, in HSE06's gap of 2.1 eV, has (+1/0) at 2.01 eV. That puts (+1/0) 0.07 eV below HSE06's conduction-band bottom.", "These further numbers aren't settled. By DD-RSH-CAM's own states, at +1, 0 and −1, (+1/0) lies 0.25 eV below the conduction-band bottom, and (0/−1) lies 0.02 eV below the conduction-band bottom. The energy of so spread an electron depends on the cell. At its one k-point, the perfect crystal's lowest empty level lies 0.20 eV above the conduction-band bottom, and the electron gains up to 0.21 eV by exchange with itself."], "on_the_method": {"known_error": "This sort of defect wasn't checked systematically, but donors' levels deeper than 0.1 eV were 0.4 eV from measured ones on average, and anion vacancies' 0.2 eV."}}, "run_times": {"this_property": ["Our DFT code, r²SCAN DFPT permittivity and Born charges with their ground state (32 atoms, 24 k-points, 144-point k-mesh for the field's response in a reduced basis): 6.5 min on 16 vCPUs (AMD EPYC).", "Our DFT code, RPA@r²SCAN dielectric matrix at one q-point with its ground state (32 atoms, 2 k-points, 2,647 empty bands, 100 eV screening cutoff): 6.9 min on 16 vCPUs (Intel Xeon).", "Our DFT code, DD-RSH-CAM single point (32 atoms, 18 k-points): 3.4 min on 32 vCPUs (Intel Xeon).", "Our DFT code, r²SCAN single point (32 atoms, 18 k-points): 33 s on 4 vCPUs (Intel Xeon).", "Our DFT code, HSE06 single point (32 atoms, 18 k-points): 3.0 min on 32 vCPUs (Intel Xeon).", "Our DFT code, r²SCAN single point with band energies (32 atoms, 32 k-points, bands at 4 k-points): 16 s on 16 vCPUs (AMD EPYC).", "Our DFT code, r²SCAN DFPT Γ-point phonons, permittivity and Born charges with their ground state (32 atoms, 24 k-points, 144-point k-mesh for the field's response in a reduced basis): 31 min on 16 vCPUs (AMD EPYC).", "pydefect, finite-size charge corrections, 12 runs: 2 to 4 s each on 4 vCPUs (AMD EPYC), summing to 31 s.", "Its runs, timed or not, include those on the perfect crystal, and the semilocal search for the defect's structures."]}}